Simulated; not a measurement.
{"conductor": "NiAl (CsCl type)", "space_group": "Pm-3m (221)", "shape": "a free-standing (100) film with both faces ending in Al", "atoms_in_the_bare_cut's_repeat": "Al5Ni4", "cover_on_the_upper_face": "F", "nominal_thickness_nm_at_r²SCAN's_lattice": 1.29, "series": ["The (100) films of NiAl (CsCl type) with both faces ending in Al, with F on the upper face", "Covers on the 1.29 nm (100) film of NiAl (CsCl type) with both faces ending in Al"], "about": "The ballistic conductance counts the channels that are open along the current, with the atoms at rest. It's the most that this perfect periodic structure could pass, with ideal contacts, and isn't a resistivity: a real line conducts far less once it's longer than a mean free path, and roughness can scatter its surface's states most.", "method": "Plane-wave PAW DFT in VASP, in r²SCAN, PBEsol and RPBE, at 450 eV, with the datasets F, Al and Ni, about 13 Å of vacuum and no dipole correction. The structure is r²SCAN's, and in PBEsol and RPBE it's scaled evenly to that method's own bulk volume, without being relaxed again. The self-consistent run, which gives the work function, has a Gaussian smearing of 0.06 eV, and k-points that span 60 Å or more. In its fixed potential we took the bands and their slopes at 670 k-points in r²SCAN, on a mesh that is 3 times as fine near the Fermi level. Our own script then continued each level linearly across its cell of that mesh, found the chemical potential at 300 K, and averaged the number of open channels over the electrons' energies. The bulk's values are calculated likewise, along the same direction. The nominal thickness is that of a layer that holds the conductor's atoms at the bulk's mean volume for an atom. The adsorption energy is over the bare film and half of a molecule of F2, at 0 K and with no zero-point energy, so a negative one binds. 1 fΩ m² is 10⁻¹⁵ Ω m², and one quantum is 77.5 µS.", "structure_found_by": "It's a flat cut through the crystal. It keeps r²SCAN's bulk lattice along its plane, in the shortest repeat. PBEsol relaxed all its atoms, both as cut and from a shaken start with no symmetry. The shaken one ended no lower, to within 5 meV, so r²SCAN then relaxed the other. Longer repeats and other packings weren't searched, so it needn't be the lowest form, and a real film might reconstruct or break up. One F atom in each 2 of those repeats was then set on the upper face at 6 places in turn, and the whole film was shaken and relaxed in PBEsol. Those ended up to 0.03 eV apart, and r²SCAN relaxed the lowest, in any symmetry that it nearly had and that cost it no energy. It did the same for the next that was over 0.02 eV higher, and this is the lower of the two. Other coverages, other orders and starts beneath the face weren't tried. The cover has one atom in every 2 repeats of the bare film, or 6.1 per nm². It's perfectly ordered, so it changes the bands but scatters nothing. Its atoms lie 4.0 Å apart, in rows that are 4.0 Å apart and run at 45° to [010] and 0° to [011]. r²SCAN's relaxation has 0.1 eV of smearing, and k-points that span 40 Å or more. With those it also tried a start with parallel moments and one with mixed signs. No moment of 0.1 μB stayed that lowers the cell by 3 meV, so the final runs start with no spin.", "tests": "Our sums gave free electrons' exact conductance within 1% in one, two and three dimensions, but they can miscount at a node or a small gap, usually upwards, unless the mesh there is very fine. Several metals' bulk conductances are within about 1% of those that a second code, our DFT code, gave by another method, and CoSi's and CuAl2's within 3%. A finer mesh moved most tested bulks' by at most about 1%. In seven films, of Cu, Ru, Mo, NiAl, MoP, CoSi and NbAs, a cutoff of 600 eV, 5 Å more vacuum, denser k-points or a finer mesh for the bands moved r²SCAN's conductance by at most 1.1%, its excess energy by 0.4% and its work function by 0.03 eV (0.7%). ", "lab_check": "The conductance hasn't been checked against measurements. The work functions missed our check, on 24 clean faces of ten elements, in films of 1.5 nm or more, against Derry, Kern and Worth's recommended values (as arXiv:1902.07811 quotes them). On average r²SCAN's were 0.28 eV (5.9%) off, PBEsol's 0.20 eV (4.2%) and RPBE's 0.41 eV (8.7%), mostly too low, where our mark was 5%. Their changes between faces were 38 to 43% off, against a mark of 35%, though about 89% had the right sign.", "results": {"r²SCAN": {"ballistic_conductance_along": {"[010]": {"in_quanta_of_2e2_over_h_per_nm_of_width": 16.1, "per_area_of_the_cross_section_per_fOhm_m2": 0.97, "the_bulk's_per_fOhm_m2": 0.988, "over_the_bulk's": 0.982, "over_the_bare_film's": 1.05, "quanta_with_the_chemical_potential_shifted_by_eV": {"-0.2": 15.9, "-0.1": 15.2, "+0.1": 15.4, "+0.2": 14.1}, "conductivity_over_the_bulk's_if_all_states_had_one_lifetime": 0.894}, "[011]": {"in_quanta_of_2e2_over_h_per_nm_of_width": 16.3, "per_area_of_the_cross_section_per_fOhm_m2": 0.982, "the_bulk's_per_fOhm_m2": 1.03, "over_the_bulk's": 0.955, "over_the_bare_film's": 1.04, "quanta_with_the_chemical_potential_shifted_by_eV": {"-0.2": 16.5, "-0.1": 15.8, "+0.1": 15.7, "+0.2": 14.7}, "conductivity_over_the_bulk's_if_all_states_had_one_lifetime": 0.894}}, "density_of_states_at_the_chemical_potential_per_eV_and_atom_of_the_conductor": 0.457, "the_bulk's_density_of_states": 0.391, "mean_of_the_two_faces'_work_functions_eV": 4.94, "adsorption_energy_eV_per_atom": -4.87}, "PBEsol": {"lengths_scaled_by": 1.0003, "ballistic_conductance_along": {"[010]": {"in_quanta_of_2e2_over_h_per_nm_of_width": 16.4, "per_area_of_the_cross_section_per_fOhm_m2": 0.984, "the_bulk's_per_fOhm_m2": 0.995, "over_the_bulk's": 0.989, "over_the_bare_film's": 1.03, "quanta_with_the_chemical_potential_shifted_by_eV": {"-0.2": 16.0, "-0.1": 15.4, "+0.1": 15.6, "+0.2": 14.2}, "conductivity_over_the_bulk's_if_all_states_had_one_lifetime": 0.889}, "[011]": {"in_quanta_of_2e2_over_h_per_nm_of_width": 16.5, "per_area_of_the_cross_section_per_fOhm_m2": 0.99, "the_bulk's_per_fOhm_m2": 1.03, "over_the_bulk's": 0.96, "over_the_bare_film's": 1.02, "quanta_with_the_chemical_potential_shifted_by_eV": {"-0.2": 16.7, "-0.1": 16.0, "+0.1": 15.9, "+0.2": 14.7}, "conductivity_over_the_bulk's_if_all_states_had_one_lifetime": 0.889}}, "density_of_states_at_the_chemical_potential_per_eV_and_atom_of_the_conductor": 0.502, "the_bulk's_density_of_states": 0.401, "mean_of_the_two_faces'_work_functions_eV": 4.95, "adsorption_energy_eV_per_atom": -4.58}, "RPBE": {"lengths_scaled_by": 1.0186, "ballistic_conductance_along": {"[010]": {"in_quanta_of_2e2_over_h_per_nm_of_width": 16.3, "per_area_of_the_cross_section_per_fOhm_m2": 0.96, "the_bulk's_per_fOhm_m2": 0.966, "over_the_bulk's": 0.994, "over_the_bare_film's": 1.01, "quanta_with_the_chemical_potential_shifted_by_eV": {"-0.2": 15.9, "-0.1": 14.8, "+0.1": 15.5, "+0.2": 14.0}, "conductivity_over_the_bulk's_if_all_states_had_one_lifetime": 0.885}, "[011]": {"in_quanta_of_2e2_over_h_per_nm_of_width": 16.4, "per_area_of_the_cross_section_per_fOhm_m2": 0.97, "the_bulk's_per_fOhm_m2": 0.997, "over_the_bulk's": 0.973, "over_the_bare_film's": 1.01, "quanta_with_the_chemical_potential_shifted_by_eV": {"-0.2": 16.5, "-0.1": 15.4, "+0.1": 15.8, "+0.2": 14.5}, "conductivity_over_the_bulk's_if_all_states_had_one_lifetime": 0.885}}, "density_of_states_at_the_chemical_potential_per_eV_and_atom_of_the_conductor": 0.554, "the_bulk's_density_of_states": 0.425, "mean_of_the_two_faces'_work_functions_eV": 4.87, "adsorption_energy_eV_per_atom": -4.47}}, "agreement_on_the_conductance_per_area": {"[010]": {"range_across_methods_as_percent_of_their_mean": 2, "it_is": "within 3% of the bulk's in at least one method"}, "[011]": {"range_across_methods_as_percent_of_their_mean": 2, "it_is": "within 3% of the bulk's in at least one method"}}, "inside_the_film": {"about": "In r²SCAN. The shares of the conductance along [010] weigh each state by its projections on the atoms' spheres, which favour d orbitals.", "layers": 9, "spacings_of_the_top_layers_in_the_bulk_and_here_A": [[1.431, 1.309], [1.431, 1.508], [1.431, 1.426]], "the_cover": {"atoms_per_nm2": 6.1, "height_over_the_conductor's_highest_atom_A": 1.68, "bonds_within_1.25_times_its_shortest_A": {"Al": [1.68]}, "percent_of_the_conductance": 0.7}, "percent_of_the_conductance_by_layer_from_the_top": [["Al2", 2.6], ["Ni2", 23.3], ["Al2", 2.2], ["Ni2", 24.8], ["Al2", 2.1], ["Ni2", 19.0], ["Al2", 1.8], ["Ni2", 20.3], ["Al2", 3.1]]}, "structure_in_r²SCAN": {"repeat_A": [[2.8616, 2.8616, 0.0], [-2.8616, 2.8616, 0.0]], "currents'_directions": {"[010]": [1.0, 0.0, 0.0], "[011]": [0.707, 0.707, 0.0]}, "atoms_A": [["Al", 1.379, 1.397, 7.492], ["Ni", 2.81, 2.828, 8.805], ["Al", 1.379, 1.397, 10.303], ["Ni", 2.81, 2.828, 11.741], ["Al", 1.379, 1.397, 13.175], ["Ni", 2.81, 2.828, 14.606], ["Al", 1.379, 1.397, 16.053], ["Ni", 2.81, 2.828, 17.541], ["Al", 1.379, 1.397, 18.954], ["Al", 1.379, 4.259, 7.493], ["Ni", 2.81, 5.69, 8.805], ["Al", 1.379, 4.259, 10.304], ["Ni", 2.81, 5.69, 11.741], ["Al", 1.379, 4.259, 13.173], ["Ni", 2.81, 5.69, 14.606], ["Al", 1.379, 4.259, 16.012], ["Ni", 2.81, 5.69, 17.541], ["Al", 1.379, 4.259, 18.744], ["F", 1.379, 1.397, 20.633]]}, "run_times": ["r²SCAN relaxation of a bulk crystal, in VASP, 4 runs (1 to 2 atoms): 11 to 28 s each on 16 vCPUs (AMD EPYC).", "r²SCAN bands of a bulk crystal, in VASP (2 atoms): 209 s on 16 vCPUs (AMD EPYC).", "PBEsol relaxation of a bulk crystal, in VASP, 4 runs (1 to 2 atoms): 6 to 8 s each on 16 vCPUs (AMD EPYC).", "PBEsol bands of a bulk crystal, in VASP (2 atoms): 84 s on 16 vCPUs (AMD EPYC).", "RPBE relaxation of a bulk crystal, in VASP, 4 runs (1 to 2 atoms): 6 to 10 s each on 16 vCPUs (AMD EPYC).", "RPBE bands of a bulk crystal, in VASP (2 atoms): 85 s on 16 vCPUs (AMD EPYC).", "PBEsol relaxation of a film, in VASP, 10 runs (9 to 19 atoms): 53 to 1,931 s each on 16 vCPUs (AMD EPYC, Intel Xeon).", "r²SCAN relaxation of a film, in VASP, 3 runs (9 to 19 atoms): 147 to 770 s each on 16 vCPUs (AMD EPYC, Intel Xeon).", "r²SCAN single point of a film, in VASP, 7 runs (9 to 19 atoms): 156 to 1,201 s each on 16 vCPUs (AMD EPYC, Intel Xeon).", "r²SCAN bands of a film, in VASP, 2 runs (9 to 19 atoms): 1,836 to 5,638 s each on 16 vCPUs (AMD EPYC, Intel Xeon).", "r²SCAN single point of a bulk crystal, in VASP, 2 runs (1 to 2 atoms): 20 to 59 s each on 16 vCPUs (AMD EPYC).", "PBEsol bands of a film, in VASP, 2 runs (9 to 19 atoms): 1,151 to 3,238 s each on 16 vCPUs (AMD EPYC).", "PBEsol single point of a bulk crystal, in VASP, 2 runs (1 to 2 atoms): 5 to 14 s each on 16 vCPUs (AMD EPYC).", "RPBE bands of a film, in VASP, 2 runs (9 to 19 atoms): 1,235 to 2,615 s each on 16 vCPUs (AMD EPYC).", "RPBE single point of a bulk crystal, in VASP, 2 runs (1 to 2 atoms): 26 to 37 s each on 16 vCPUs (AMD EPYC).", "PBEsol relaxation of a film, in VASP, which ended unfinished (19 atoms): 2,302 s on 16 vCPUs (AMD EPYC).", "r²SCAN relaxation of a molecule, in VASP, 2 runs (2 atoms): 22 to 31 s each on 16 vCPUs (AMD EPYC).", "r²SCAN single point of a molecule, in VASP (2 atoms): 42 s on 16 vCPUs (AMD EPYC).", "PBEsol single point of a film, in VASP (9 atoms): 58 s on 16 vCPUs (AMD EPYC).", "PBEsol relaxation of a molecule, in VASP, 2 runs (2 atoms): 6 to 47 s each on 16 vCPUs (AMD EPYC).", "PBEsol single point of a molecule, in VASP (2 atoms): 12 s on 16 vCPUs (AMD EPYC).", "RPBE single point of a film, in VASP (9 atoms): 66 s on 16 vCPUs (AMD EPYC).", "RPBE relaxation of a molecule, in VASP, 2 runs (2 atoms): 8 to 17 s each on 16 vCPUs (AMD EPYC).", "RPBE single point of a molecule, in VASP (2 atoms): 12 s on 16 vCPUs (AMD EPYC)."]}